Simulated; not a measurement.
{"formula": "Sr2PdSb", "space_group": "P2_1/m", "property": "Mössbauer parameters", "of": {"nucleus": "121Sb"}, "method": {"name": "r²SCAN+rVV10", "program": "dft", "known_error": "These runs use the DFT code's usual PAW data, as the ground state did."}, "notes": ["The parameters are for atoms at rest. Velocities are for the γ ray of 37.13 keV. The coupling is eQVzz, for the ground level's tabulated quadrupole moment Q of −543 mb (Stone, IAEA, INDC(NDS)-0833, 2021).", "The hyperfine field rests on the calculated magnetic order, leaves out its orbital and dipolar parts, and isn't given as a value. At Sb in Pd₂MnSb it was 15% too large (Phys. Rev. C 13, OSTI 7362589).", "Spin–orbit coupling is left out, which can move the gradients at and beside Sb. In our tests it moved some heavy elements' by next to nothing, and Bi's in Bi₂Se₃ by over half.", "The gradients are those of the magnetic state, whose order, uneven filling of the orbitals or slight distortion can give a site a gradient or an asymmetry that the structure's symmetry forbids."], "caution": "The crystal's structure or ground state is in some doubt; see the notes after the results.", "structure": {"cell": {"a": 6.291, "b": 4.713, "c": 8.858, "beta": 110.04}, "sites": [["Sr", "2e", 0.194, 0.25, 0.4211], ["Sr", "2e", 0.7193, 0.25, 0.9389], ["Pd", "2e", 0.176, 0.25, 0.778], ["Sb", "2e", 0.6375, 0.25, 0.2875]], "relaxed_in": "r²SCAN+rVV10", "starting_structure": "a calculated one from the Alexandria database"}, "values": {"sites": {"Sb": {"isomer_shift_mm_per_s": 1.44, "quadrupole_coupling_mm_per_s": 3.3, "Vzz_1e21_V_per_m2": -7.53, "asymmetry": 0.13, "Vzz_axis": "at 89° to its shortest bond (to Pd)", "contact_hyperfine_field_T": null}}}, "ground_state": {"method": "r²SCAN+rVV10", "program": "dft", "energy_above_hull_meV_per_atom": 137, "magnetic_order": "antiferromagnetic"}, "notes_on_the_results": {"notes": ["At Sb the calculation gives a contact hyperfine field of size 5.1 T.", "By Löwdin's projections in the DFT code, Sb's valence shell holds 1.45 s and 3.89 p electrons, of which the p orbital along the axis of Vzz holds 1.35 electrons, and the two across it 1.27 each on average. These counts move charge from anions to cations, so they compare only between sites with like neighbours, and to about 0.03 electron. In our tests an imbalance of under 0.2 electron followed the gradient poorly. In a few test crystals an s electron was worth about −19 mm/s of shift, and a p electron +1.", "The isomer shift is against InSb, from the density at the nucleus by a straight line that is fitted to the measured shifts of 16 sites. How well it ranks similar crystals hasn't been tested.", "The remaining notes are on the crystal's structure and ground state.", "DFT often gives a metal weak moments that the real one lacks, so this one's may not be real."]}, "run_times": {"this_property": ["r²SCAN+rVV10 single point with electric field gradients (16 atoms, 360 k-points, spin-polarised): 94 s on 16 vCPUs (Intel Xeon).", "r²SCAN+rVV10 single point with electric field gradients on a coarser k-mesh as a check (16 atoms, 196 k-points, spin-polarised): 2.0 min on 16 vCPUs (Intel Xeon).", "r²SCAN+rVV10 single point (16 atoms, 192 k-points, spin-polarised): 2.0 min on 16 vCPUs (Intel Xeon).", "Together these used 89 vCPU-minutes."]}}